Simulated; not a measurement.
{"formula": "YTi2Pd8", "space_group": "C2/m", "property": "relaxed structure and formation energy", "method": {"name": "r²SCAN", "program": "dft", "known_error": "On alloys and other crystals with few anions or none in our tests, it missed measured formation enthalpies by 0.05 eV per atom and volumes by 1.5% on average. Its competing phases and elements may have used any of our builds. Put on one zero, their energies agreed within 0.13 meV per atom in nine of ten, but about one magnetic run in fifty ended in another state."}, "notes": ["A learned potential took the relaxation's first steps, and DFT finished it. No distortion of lower symmetry was looked for, except any that an order of spins or orbitals brings, so the crystal may be unstable against one.", "The hull is built from a list of measured and predicted phases of these elements, in the same method. Most of those were relaxed by a learned potential and then loosely by DFT, which in a few left the potential's cell as it was.", "In our tests the cohesive energies of 22 transition metals missed by 0.4 eV per atom on average, and a compound carries its elements' errors in proportion.", "The states at the Fermi level are averaged over about 0.1 eV.", "A label such as Pd1 counts that element's sites, in the structure's order.", "The formation energy is relative to hcp Y (ferromagnetic in r²SCAN, unlike the real metal; the moments lower that metal by about 40 meV per Y atom), ω-Ti (lower in r²SCAN than its usual form) and fcc Pd (ferromagnetic in r²SCAN, unlike the real metal; the moments lower that metal by about 10 meV per Pd atom).", "Our list of phases has no other structure of this formula, so none was compared."], "values": {"formation_energy_eV_per_atom": -0.663, "energy_above_hull_meV_per_atom": 76, "cohesive_energy_eV_per_atom": 4.87, "band_gap_eV": 0.0, "states_at_fermi_level_per_eV_per_atom": 0.56, "unenhanced_sommerfeld_coefficient_mJ_per_K2_per_mol_of_atoms": 1.31, "density_g_per_cm3": 9.79, "volume_Å3_per_atom": 15.98, "magnetic_order": "none", "dimensions_of_bonding": 3, "is_polar": false, "nearest_neighbours_Å": {"Ti–Pd": 2.63, "Y–Pd": 2.83}, "neighbours": {"Y": "12 Pd (2 at 2.83, 4 at 2.92 and 6 at 2.95 Å) [cuboctahedron]", "Ti": "10 Pd at 2.63 to 2.87 Å and 2 Ti at 3.25 Å [cuboctahedron]", "Pd1": "3 Ti (2 at 2.64 and 1 at 2.87 Å), 8 Pd at 2.79 to 3.19 Å and 1 Y at 2.95 Å", "Pd2": "3 Ti (1 at 2.63 and 2 at 2.73 Å), 8 Pd at 2.73 to 2.92 Å and 1 Y at 2.83 Å [cuboctahedron]", "Pd3": "3 Ti (2 at 2.64 and 1 at 2.80 Å), 7 Pd at 2.75 to 3.13 Å and 2 Y at 2.95 Å", "Pd4": "1 Ti at 2.63 Å, 9 Pd at 2.70 to 3.13 Å and 2 Y at 2.92 Å [cuboctahedron]"}, "shortest_distances_of_other_pairs_Å": {"Y–Ti": 3.89, "Y–Y": 3.98}, "lowest_mixture_of_other_formulas": [{"formula": "YTiPd6", "space_group": "P4/mmm", "share_of_atoms": 0.727, "formation_energy_eV_per_atom": -0.772, "structure_is_from": "Alexandria"}, {"formula": "TiPd2", "space_group": "Immm", "share_of_atoms": 0.273, "formation_energy_eV_per_atom": -0.649, "structure_is_from": "the Materials Project"}], "energy_above_that_mixture_meV_per_atom": 76}, "structure": {"cell": {"a": 14.25, "b": 3.982, "c": 6.529, "beta": 108.4}, "sites": [["Y", "2a", 0, 0, 0], ["Ti", "4i", 0.2794, 0, 0.3335], ["Pd", "4i", 0.1062, 0, 0.4675], ["Pd", "4i", 0.1833, 0, 0.9166], ["Pd", "4i", 0.3484, 0, 0.7847], ["Pd", "4i", 0.4554, 0, 0.2843]], "relaxed_in": "r²SCAN", "before_relaxation": {"source": "a calculated one from the Alexandria database", "space_group": "C2/m", "cell": {"a": 14.359, "b": 4.019, "c": 6.574, "beta": 108.2}, "sites": [["Y", "2a", 0, 0, 0], ["Ti", "4i", 0.2788, 0, 0.3338], ["Pd", "4i", 0.1062, 0, 0.4678], ["Pd", "4i", 0.1835, 0, 0.9162], ["Pd", "4i", 0.3485, 0, 0.7843], ["Pd", "4i", 0.4554, 0, 0.284]]}}, "notes_on_the_results": {"notes": ["No lower state came from starting with parallel or opposed spins."]}, "run_times": {"relaxation_and_ground_state": ["The learned potential PET-MAD, first guess at the structure, which DFT may not use (11 atoms): 14 s on 4 vCPUs (AMD EPYC).", "r²SCAN single point, 4 runs (11 atoms): from 21 s (60 k-points, spin-polarised) to 34 s (200 k-points, light settings) on 4 vCPUs (Intel Xeon), summing to 1.7 min.", "r²SCAN single point, 9 runs: from 11 s (11 atoms, 200 k-points, spin-polarised, light settings) to 73 s (22 atoms, 120 k-points, spin-polarised, light settings) on 16 vCPUs (Intel Xeon), summing to 4.1 min.", "r²SCAN relaxation (11 atoms, 243 k-points, 6 steps): 22 s on 16 vCPUs (Intel Xeon).", "r²SCAN single point with band energies (11 atoms, 270 k-points, bands at 348 k-points): 22 s on 16 vCPUs (Intel Xeon).", "Together these used 85 vCPU-minutes."]}}